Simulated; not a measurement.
{"formula": "TlGaSe2", "space_group": "C2/c", "property": "the band gap in the modified Becke–Johnson potential, a semilocal stand-in for a hybrid", "method": {"name": "the mBJ potential, starting from the crystal as relaxed in r²SCAN+rVV10", "program": "VASP 6.6.1", "run_in": "mBJ", "in_general": "Tran and Blaha's potential (2009) is made for gaps. It is self-consistent on the ground state's structure and magnetic order, without spin–orbit coupling. In our tests against measured gaps, it erred by 0.2 eV without bias for 29 common s–p semiconductors, where r²SCAN was 0.55 too low. mBJ averaged 0.7 too low for wide-gap insulators, 0.4 for empty d shells and 1.3 for copper(I). Open d shells can be far off. VASP gives the potential and its levels, and our own scripts find the band edges.", "caveats": ["The authors of mBJ fitted its two parameters to the measured band gaps of 23 solids, and this crystal may have been among them."]}, "values": {"band_gap_in_mBJ_in_eV": 1.93, "excess_of_the_least_direct_gap_over_the_band_gap_in_mBJ_in_eV": 0.07}, "structure": {"cell": {"a": 10.753, "b": 10.746, "c": 15.628, "beta": 100.84}, "sites": [["Tl", "8f", 0.0471, 0.2002, 0.391], ["Tl", "8f", 0.2165, 0.4426, 0.119], ["Ga", "8f", 0.0999, 0.1839, 0.6622], ["Ga", "8f", 0.1475, 0.4311, 0.8405], ["Se", "4e", 0, 0.4337, 0.25], ["Se", "4e", 0, 0.9546, 0.25], ["Se", "8f", 0.0499, 0.306, 0.9361], ["Se", "8f", 0.2045, 0.0632, 0.5667], ["Se", "8f", 0.2391, 0.1936, 0.2469]], "relaxed_in": "r²SCAN+rVV10", "starting_structure": "a measured one from the Crystallography Open Database"}, "notes_on_the_results": {"notes": ["Band gap in mBJ, by VASP, on the structure that r²SCAN+rVV10 gave: 1.93 eV, indirect, from Γ to a point near k = (0, 0.24, 0). At their nearest, the two edges' k-points lie 0.14 Å⁻¹ apart. The least direct gap is 2.01 eV, at a point near k = (0, 0.12, 0). Here k is in the reciprocal axes of the conventional cell.", "The potential's strength c, which follows from the cell's mean of |∇ρ|/ρ, is 1.25. Becke and Johnson's own potential has c = 1.", "Band gap in r²SCAN+rVV10 itself, by our DFT code in the ground state: 1.52 eV, indirect, from Γ to a point near k = (0, 0.24, 0)."]}, "run_times": {"this_calculation": ["VASP, mBJ ground state and band-edge search (32 atoms, 16 k-points): 1.7 h on 16 vCPUs (AMD EPYC)."]}}